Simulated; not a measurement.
{"formula": "Na2BeSiO4", "space_group": "P2_1/c", "property": "point defect", "of": {"defect": "Mg on Na's site", "site": ["Na", "4e", 0.0015, 0.2097, 0.1102]}, "method": {"name": "r²SCAN supercell at one k-point, searched from several starting structures in PBEsol, corrected for its size, and set against HSE06's band edges", "program": "VASP 6.6.1, with our DFT code for the band edges and the permittivity, and pydefect 0.10.1 for the correction"}, "notes": ["Charges from +1 to −1 were calculated, in a supercell of 128 atoms whose images lie 12.1 Å apart. There, at one mean-value k-point, away from Γ, VASP relaxed twelve defect structures with PBEsol, and then, with r²SCAN, the best at each charge that the defect held. A relaxation stops, often at its first step in the second functional, once it is predicted to gain under 4 meV more in the first or 8 meV in the second, and that gain is counted. One that runs out of steps may have up to 50 meV left. The size correction (after Kumagai and Oba) uses a static permittivity of 4.8 to 7.7 by axis. Of two sites it is on the one that is lowest at a charge of +1, by 0.45 eV in PBEsol. Its other charges were started only there, and on another site its levels may differ.", "The remaining notes are on the crystal's structure and ground state.", "The gap in r²SCAN is typically 20 to 30% too narrow, by our tests."], "caution": "Some of these results are doubtful; see the notes after them.", "structure": {"cell": {"a": 7.023, "b": 4.938, "c": 9.896, "beta": 90.03}, "sites": [["Na", "4e", 0.0015, 0.2097, 0.1102], ["Na", "4e", 0.2642, 0.6837, 0.1397], ["Be", "4e", 0.499, 0.6582, 0.412], ["Si", "4e", 0.278, 0.156, 0.3419], ["O", "4e", 0.0605, 0.2354, 0.3756], ["O", "4e", 0.3143, 0.6635, 0.8787], ["O", "4e", 0.3174, 0.207, 0.1807], ["O", "4e", 0.4385, 0.168, 0.9254]], "relaxed_in": "r²SCAN", "starting_structure": "a calculated one from the Materials Project"}, "values": {"host_band_gap_eV": 6.53, "stable_charges": [1, 0], "further_charges_may_be_stable": true, "transition_levels": [{"charges": "+1/0", "above_valence_band_eV": null, "below_conduction_band_eV": null}], "formation_energy_with_fermi_level_at_valence_band_top_eV": {"+1": -3.69, "0": null, "-1": 9.75}, "formation_energy_with_fermi_level_in_mid_gap_eV": -0.43, "growth_for_these_energies": {"favours_the_defect": "most", "chemical_potentials_from_elements_at_0_K_eV": {"Mg": -1.11, "Na": -0.49}, "in_equilibrium_with": ["elemental Si", "solid BeO from the Materials Project", "solid MgO from the Materials Project", "solid Mg₂SiO₄ from the Materials Project"]}, "unpaired_electrons": {"+1": 0, "0": 1}}, "ground_state": {"method": "r²SCAN", "program": "our DFT code", "energy_above_hull_meV_per_atom": 0, "magnetic_order": "none"}, "notes_on_the_results": {"notes": ["Aligned by the mean electrostatic potential, HSE06's valence-band top lies 0.83 eV below r²SCAN's, and its conduction-band bottom 0.20 eV above r²SCAN's, whose gap is 5.49 eV with the supercell's settings. Unless it is said below, a deep level stays put while those edges move, so its depth changes by that edge's shift.", "It isn't known whether the defect can turn negative.", "At a charge of +1, it has 6 O at 2.09 to 2.47 Å, where Na had 6 O at 2.31 to 2.66 Å. At a charge of 0 the defect has the localised electron. 16% of its orbital is on one Mg, with 19% in all on three O nearby. The Mg's 6 bonds to O, of 2.09 to 2.47 Å, change by between −0.01 and +0.44 Å. The Mg moves 0.20 Å relative to those neighbours.", "The following capture's numbers are only for information, and aren't settled, since the energy of one of its two charges isn't. At a charge of 0 the defect can capture a hole from the valence-band top, which frees 5.99 eV. The atoms then move, by 2.9 amu^½ Å in mass-weighted distance, and give 0.90 eV to phonons, so the emission peaks at 5.10 eV. Of that relaxation, 0.40 eV is the correction for the cell's size, mostly for the ions' polarisation beyond it. The motion and its forces are only those within the cell. By the forces that set off that motion, the phonons' mean energy is 61 meV, and so the Huang–Rhys factor is 15. That makes the band 0.55 eV wide at half its height in the cold, and 0.61 eV at 300 K. The two states' parabolas cross 7.3 eV up, which is the classical barrier to capture without light. Any error in HSE06's gap passes into these energies.", "At a charge of −1 the extra electrons spread widely from each of the search's usual starting structures that settled in PBEsol, whose conduction band lies too low. So four distorted starting structures were relaxed again at a k-point where that band lies 0.75 eV higher. The lowest structure that kept those electrons localised was relaxed in r²SCAN at the usual k-point, and kept them there too.", "At a charge of 0 the electron is loosely trapped. In our tests such ones came out up to 1.1 eV deeper than in HSE06, so that charge's energy and levels aren't settled.", "These numbers aren't settled, and are only for information. With the Fermi level at the valence-band top, the formation energy came out at 2.30 eV at a charge of 0. A localised carrier's energy is from an orbital of the distorted cell without it, and moves with its band edge from r²SCAN to HSE06. Counted from the valence-band top, the runs put the level (+1/0) at 5.99 eV.", "O₂ is taken as no richer than at 1000 K and 1 bar, and all else is at 0 K. With the Fermi level less than 3.69 eV above the valence-band top its energy is below zero, so it would form until it had pushed the Fermi level back.", "Only the nearest neighbours are listed, so longer bonds may be left out. HSE06 often makes so wide a gap too narrow, by a few tenths of an eV or, in the widest, by over 2 eV, so levels may lie further from one edge or both than is given, and one just inside the true gap may be missed. The edges' error also passes into the formation energies of charged states, and of those with a shallow or localised carrier."], "on_the_method": {"known_error": "Twenty donors' levels were 0.15 eV from measured ones on average, but the seven deeper than 0.1 eV were 0.4 off and the worst 1.4; formation energies were 0.5 eV off for Schottky and Frenkel pairs, nearly all in halides, and a like calculation of neutral oxygen vacancies was 0.8 eV off."}}, "run_times": {"this_property": ["Our DFT code, r²SCAN single point (32 atoms, 32 k-points): 15 s on 4 vCPUs (Intel Xeon 6975P-C).", "Our DFT code, HSE06 single point with band energies (32 atoms, 18 k-points, bands at 1 k-point): 2.2 min on 16 vCPUs (Intel Xeon).", "Our DFT code, r²SCAN single point with band energies (32 atoms, 72 k-points, bands at 4 k-points): 41 s on 4 vCPUs (Intel Xeon Platinum 8488C).", "Our DFT code, r²SCAN DFPT Γ-point phonons, permittivity and Born charges with their ground state (32 atoms, 32 k-points, further k-points of its own for the field's response): 40 s on 16 vCPUs (AMD EPYC).", "pydefect, finite-size charge corrections, 15 runs: 2 to 3 s each on 4 vCPUs (AMD EPYC), summing to 32 s.", "Its runs, timed or not, include those on the perfect crystal, and any on an element, but not those behind its hull of competing phases."]}}